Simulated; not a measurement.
{"material": "amorphous SiO₂/largely crystalline HfO₂ with an oxide layer of 75% Be and 25% Ti", "family": "dipole layers between amorphous silica and largely crystalline hafnia", "design": {"dopant": "Ti", "codopant": "Be", "share": 75}, "added_cations_1e14_per_cm2": {"Be": 5.44, "Ti": 1.81}, "method": "Learned potentials made this structure. NEP89 quenched the two films, and PET-MAD relaxed them, and then, with every mass set to 25 u, melted the middle of the stack at 5000 K, held it at 3200 K for 4.5 ps, cooled it to 1400 K in 9 ps and then to 100 K, and relaxed it. r²SCAN at 500 eV (PAW, Γ point, dipole correction) then relaxed it for up to 12 steps, towards 0.12 eV/Å. Atoms tagged 0 stayed where the potentials put them, and those tagged 2 moved as one body. The undoped stacks' and crystalline oxides' values were calculated beforehand in the DFT code, with the same PAW files. A threshold shift is the vacuum step of a blank, which is the same stack with a layer of HfO₂, less this stack's.", "check_against_measurements": "This method missed its check: for six elements, differences between mean shifts were 0.32 V off, where 0.25 was allowed and predicting no change gives 0.44. That supports a large change's direction, and not its size. The other quantities are unchecked. No measured shift was compared for Be. Measured with Ti alone, in other stacks: about +0.25 V for 1 nm of its oxide (Maeng et al., Applied Physics Letters 96, 082905, 2010).", "limits": "There is no silicon channel, gate metal or fixed charge, and the layer was put at the interface by hand. The potentials have no explicit long-range electrostatics. PET-MAD's energies favour large dipoles more than r²SCAN's do, so it probably exaggerates differences between layers. The slab's free faces can set its gap. The melt's height is fixed by an assumed volume for each oxide, which the added thickness mostly repeats.", "note": "This is one small glass. Its step scatters from glass to glass by 0.6 to 1.2 V, depending on the layer, so only the mean of many is a prediction. A state's shares are as the DFT code divides it among the atoms, and another division would give other shares.", "zero_of_the_shifts": "The blank only adds HfO₂ to HfO₂, which should shift nothing, yet its vacuum step lies 0.26 ± 0.05 V from that of the stack with no layer, for an unknown cause. So the zero of these shifts is unsure by about that much, and those from the blank were mostly more negative than the measured ones.", "threshold_shift_of_all_cells_V": {"mean": 0.125, "standard_error": 0.074, "cells": 128, "mean_from_the_stack_with_no_layer": 0.389}, "r2SCAN": {"vacuum_step_hafnia_less_silica_eV": -1.771, "slab_gap_eV": 3.514, "highest_filled_state_shares": {"O": 0.93, "Si": 0.0, "Hf": 0.04, "Be": 0.02, "Ti": 0.0}, "lowest_empty_state_shares": {"O": 0.2, "Si": 0.01, "Hf": 0.04, "Be": 0.0, "Ti": 0.74}, "threshold_shift_V": 0.094, "largest_force_left_eV_per_angstrom": 0.117, "dopants": {"Be": {"effective_coordination_number": 3.05, "oxygen_bond_angstrom": 1.557, "share_of_its_oxygens_on_Si": 0.0, "share_of_its_oxygens_on_Hf": 0.94}, "Ti": {"effective_coordination_number": 3.76, "oxygen_bond_angstrom": 1.821, "share_of_its_oxygens_on_Si": 0.38, "share_of_its_oxygens_on_Hf": 0.62}}, "Si_O_Si_bridges": 44, "oxygens_on_one_Si": 8, "O_O_bonds": 0}, "structure_from_the_learned_potentials": {"cell_angstrom": [10.5, 10.5, 28.0], "elements": "O O O O Si O O Si Si Si O O Si O O O O Si Si O O O O O Si Si O Si O O O O O Si Si Si O Si Si Si Si O O O O O O Si O O O O O O O O O O Si Si Si O O Si O O Si O O O Si O O O Hf O O Hf O O O Hf O O Hf O Hf Hf O O O O Hf Hf Hf O O O Hf Hf O O O O O O O Hf Hf Hf Hf O O Hf Hf O O O O Hf O O Hf Hf O Hf O Hf O O O Hf O O O O O O Hf O O O O O Be O O O O Be Be Be Ti O O Be Ti O O O O Be", "tags": "010010111110011101101110100110101000000001110010011010100001000001101110212112121222212221121112211222222211111112221111121121121212121222221211111111111111111111", "positions_angstrom": [[6.782, 2.084, 7.441], [8.891, 8.565, 10.693], [2.41, 1.189, 8.238], [6.141, 0.869, 5.201], [0.345, 6.167, 12.214], [6.708, 7.78, 6.47], [5.777, 8.956, 14.475], [10.472, 0.949, 11.413], [9.918, 5.273, 9.676], [6.628, 9.99, 13.548], [0.922, 2.285, 17.182], [4.824, 8.987, 5.322], [7.979, 6.825, 6.888], [2.612, 3.234, 12.432], [4.822, 6.038, 9.806], [0.513, 6.103, 10.593], [10.348, 5.186, 8.123], [2.461, 0.387, 9.668], [8.076, 7.535, 9.752], [9.706, 1.882, 7.844], [1.42, 1.068, 10.704], [6.46, 6.395, 11.966], [8.504, 5.992, 10.084], [5.014, 4.557, 7.638], [5.25, 0.805, 11.074], [10.426, 5.354, 6.508], [1.465, 5.712, 6.056], [9.38, 3.604, 11.911], [2.112, 9.351, 9.286], [2.702, 5.34, 8.334], [9.773, 3.8, 10.331], [10.083, 3.88, 5.951], [10.118, 4.824, 12.737], [9.359, 0.531, 8.678], [7.016, 2.098, 5.828], [4.957, 0.007, 5.929], [5.346, 5.989, 5.38], [6.513, 0.741, 8.298], [1.21, 9.049, 7.962], [5.143, 7.518, 5.989], [9.977, 2.309, 6.297], [6.508, 7.913, 9.904], [10.378, 10.07, 12.253], [7.262, 7.25, 16.774], [9.336, 6.486, 6.012], [7.905, 10.429, 8.317], [3.855, 0.325, 10.446], [2.366, 6.455, 7.207], [0.948, 1.643, 5.962], [5.88, 10.273, 12.128], [6.198, 1.108, 9.818], [7.331, 5.355, 7.077], [10.088, 7.5, 12.737], [8.602, 1.874, 5.488], [3.805, 3.591, 9.885], [1.222, 7.476, 7.752], [6.362, 3.542, 5.428], [3.753, 7.246, 6.853], [2.174, 0.802, 6.642], [5.499, 7.059, 10.867], [5.979, 4.816, 6.358], [10.334, 9.829, 8.237], [5.356, 10.391, 7.527], [4.13, 4.898, 8.955], [1.809, 9.721, 6.614], [1.904, 6.131, 12.81], [3.919, 3.368, 11.479], [3.577, 0.885, 5.822], [9.367, 0.886, 10.234], [4.283, 7.908, 11.555], [9.314, 8.849, 12.236], [8.545, 7.534, 8.208], [7.698, 5.59, 20.972], [8.381, 4.578, 17.782], [2.446, 6.71, 21.269], [9.44, 7.295, 19.038], [9.858, 5.936, 15.475], [9.448, 1.458, 21.27], [0.039, 9.939, 17.959], [7.696, 8.117, 20.78], [7.804, 3.703, 12.189], [4.196, 4.126, 22.369], [4.188, 2.869, 20.786], [5.946, 8.082, 22.732], [2.446, 1.461, 21.27], [6.807, 6.153, 14.563], [5.948, 6.708, 21.264], [4.195, 9.375, 22.367], [2.449, 5.276, 22.799], [0.894, 5.278, 17.666], [4.105, 6.56, 14.227], [0.693, 8.116, 20.783], [1.822, 0.506, 17.603], [8.128, 5.424, 15.994], [4.36, 2.407, 18.549], [5.949, 5.274, 22.792], [0.694, 2.867, 20.788], [4.831, 2.676, 16.586], [6.43, 4.771, 13.132], [5.947, 1.458, 21.269], [9.447, 2.831, 22.74], [2.444, 8.083, 22.738], [5.946, 0.022, 22.795], [2.447, 0.024, 22.796], [4.196, 0.344, 20.977], [7.696, 2.866, 20.785], [6.03, 6.634, 19.122], [5.549, 7.36, 15.582], [7.542, 7.999, 18.636], [1.148, 3.477, 18.637], [4.01, 8.913, 18.719], [2.044, 10.012, 16.026], [7.416, 1.951, 16.915], [0.696, 9.372, 22.367], [7.697, 9.371, 22.365], [9.447, 0.021, 22.797], [3.96, 0.36, 17.93], [2.518, 7.02, 19.083], [5.927, 9.283, 19.0], [7.68, 2.964, 18.636], [8.033, 9.976, 18.215], [7.697, 0.342, 20.978], [2.928, 5.938, 17.358], [3.146, 4.633, 13.768], [9.446, 8.08, 22.735], [0.747, 8.15, 18.625], [2.422, 1.876, 19.209], [7.698, 4.124, 22.365], [4.089, 7.805, 17.02], [9.445, 5.274, 22.794], [1.374, 7.441, 16.567], [0.697, 4.123, 22.372], [4.991, 5.423, 16.863], [5.945, 2.834, 22.737], [2.154, 9.545, 19.09], [0.697, 0.34, 20.977], [0.698, 5.588, 20.978], [2.445, 2.833, 22.742], [9.448, 6.707, 21.265], [4.188, 8.118, 20.783], [9.32, 1.681, 19.097], [4.195, 5.592, 20.977], [6.131, 1.431, 19.157], [4.548, 4.732, 12.149], [0.424, 6.142, 16.461], [4.994, 2.212, 11.834], [7.494, 3.757, 14.942], [2.835, 4.611, 15.726], [3.066, 4.176, 18.445], [1.852, 8.667, 15.475], [6.696, 0.054, 18.7], [5.693, 5.34, 18.321], [6.454, 2.325, 15.488], [5.866, 3.908, 18.816], [10.073, 2.202, 12.352], [9.313, 0.293, 18.329], [3.192, 7.559, 12.999], [4.969, 3.891, 14.451], [2.249, 8.597, 13.967], [6.701, 0.901, 14.361], [8.059, 9.278, 13.177], [4.466, 4.101, 15.988]]}, "structure_after_r2SCAN": {"cell_angstrom": [10.5, 10.5, 28.0], "elements": "O O O O Si O O Si Si Si O O Si O O O O Si Si O O O O O Si Si O Si O O O O O Si Si Si O Si Si Si Si O O O O O O Si O O O O O O O O O O Si Si Si O O Si O O Si O O O Si O O O Hf O O Hf O O O Hf O O Hf O Hf Hf O O O O Hf Hf Hf O O O Hf Hf O O O O O O O Hf Hf Hf Hf O O Hf Hf O O O O Hf O O Hf Hf O Hf O Hf O O O Hf O O O O O O Hf O O O O O Be O O O O Be Be Be Ti O O Be Ti O O O O Be", "tags": "010010111110011101101110100110101000000001110010011010100001000001101110212112121222212221121112211222222211111112221111121121121212121222221211111111111111111111", "positions_angstrom": [[6.782, 2.084, 7.441], [8.972, 8.526, 10.691], [2.41, 1.189, 8.238], [6.141, 0.869, 5.201], [0.498, 6.141, 12.227], [6.708, 7.78, 6.47], [5.991, 8.982, 14.495], [10.562, 0.92, 11.396], [9.997, 5.26, 9.692], [6.794, 10.016, 13.528], [1.294, 2.324, 17.21], [4.824, 8.987, 5.322], [7.979, 6.825, 6.888], [2.7, 3.278, 12.499], [4.825, 6.044, 9.806], [0.614, 6.08, 10.6], [10.348, 5.186, 8.123], [2.513, 0.37, 9.658], [8.132, 7.508, 9.761], [9.706, 1.882, 7.844], [1.508, 1.093, 10.699], [6.525, 6.391, 11.944], [8.582, 5.973, 10.096], [5.014, 4.557, 7.638], [5.29, 0.766, 11.078], [10.426, 5.354, 6.508], [1.465, 5.712, 6.056], [9.521, 3.578, 11.926], [2.117, 9.344, 9.284], [2.702, 5.34, 8.334], [9.888, 3.783, 10.346], [10.083, 3.88, 5.951], [10.288, 4.784, 12.751], [9.359, 0.531, 8.678], [7.016, 2.098, 5.828], [4.957, 0.007, 5.929], [5.346, 5.989, 5.38], [6.513, 0.741, 8.298], [1.21, 9.049, 7.962], [5.143, 7.518, 5.989], [9.977, 2.309, 6.297], [6.567, 7.896, 9.902], [10.536, 10.015, 12.198], [7.572, 7.266, 16.761], [9.336, 6.486, 6.012], [7.905, 10.429, 8.317], [3.916, 0.245, 10.425], [2.366, 6.455, 7.207], [0.948, 1.643, 5.962], [5.984, 10.27, 12.133], [6.221, 1.116, 9.82], [7.331, 5.355, 7.077], [10.204, 7.463, 12.733], [8.602, 1.874, 5.488], [3.832, 3.601, 9.91], [1.222, 7.476, 7.752], [6.362, 3.542, 5.428], [3.753, 7.246, 6.853], [2.174, 0.802, 6.642], [5.546, 7.05, 10.851], [5.979, 4.816, 6.358], [10.334, 9.829, 8.237], [5.356, 10.391, 7.527], [4.13, 4.898, 8.955], [1.809, 9.721, 6.614], [2.058, 6.136, 12.835], [3.979, 3.363, 11.501], [3.577, 0.885, 5.822], [9.429, 0.866, 10.241], [4.361, 7.922, 11.558], [9.448, 8.817, 12.212], [8.545, 7.534, 8.208], [8.071, 5.636, 20.99], [8.683, 4.595, 17.747], [2.819, 6.756, 21.286], [9.798, 7.329, 19.047], [10.195, 5.932, 15.524], [9.821, 1.504, 21.288], [0.397, 9.974, 18.005], [8.069, 8.163, 20.798], [7.945, 3.711, 12.207], [4.569, 4.172, 22.386], [4.561, 2.915, 20.803], [6.32, 8.128, 22.749], [2.819, 1.507, 21.288], [7.084, 6.167, 14.53], [6.321, 6.754, 21.281], [4.568, 9.421, 22.384], [2.822, 5.322, 22.816], [1.236, 5.304, 17.729], [4.323, 6.574, 14.24], [1.066, 8.162, 20.8], [2.18, 0.539, 17.628], [8.431, 5.448, 15.964], [4.725, 2.438, 18.566], [6.322, 5.32, 22.81], [1.067, 2.913, 20.805], [5.143, 2.723, 16.608], [6.586, 4.797, 13.127], [6.32, 1.505, 21.286], [9.82, 2.877, 22.758], [2.817, 8.129, 22.756], [6.319, 0.069, 22.813], [2.82, 0.071, 22.814], [4.569, 0.39, 20.994], [8.069, 2.912, 20.802], [6.404, 6.65, 19.129], [5.835, 7.363, 15.564], [7.903, 8.021, 18.626], [1.514, 3.507, 18.668], [4.377, 8.947, 18.729], [2.408, 10.005, 16.085], [7.731, 1.94, 16.915], [1.069, 9.418, 22.385], [8.07, 9.417, 22.383], [9.82, 0.067, 22.814], [4.33, 0.394, 17.95], [2.879, 7.057, 19.115], [6.293, 9.302, 19.02], [8.031, 2.973, 18.622], [8.394, 9.998, 18.222], [8.07, 0.388, 20.996], [3.276, 5.961, 17.402], [3.327, 4.639, 13.82], [9.819, 8.126, 22.752], [1.105, 8.198, 18.657], [2.786, 1.907, 19.234], [8.071, 4.171, 22.383], [4.429, 7.822, 17.043], [9.819, 5.32, 22.812], [1.69, 7.461, 16.618], [1.07, 4.169, 22.389], [5.338, 5.44, 16.866], [6.319, 2.88, 22.754], [2.527, 9.584, 19.118], [1.07, 0.386, 20.995], [1.072, 5.635, 20.996], [2.818, 2.879, 22.76], [9.822, 6.754, 21.283], [4.561, 8.165, 20.8], [9.677, 1.71, 19.101], [4.569, 5.638, 20.995], [6.5, 1.452, 19.174], [4.675, 4.694, 12.168], [0.757, 6.153, 16.521], [4.995, 2.158, 11.838], [7.739, 3.773, 14.964], [3.132, 4.64, 15.792], [3.428, 4.21, 18.487], [2.136, 8.672, 15.537], [7.06, 0.072, 18.719], [6.07, 5.361, 18.314], [6.741, 2.334, 15.506], [6.232, 3.932, 18.822], [10.153, 2.149, 12.362], [9.667, 0.326, 18.334], [3.349, 7.571, 13.048], [5.184, 3.92, 14.461], [2.399, 8.612, 14.008], [6.912, 0.932, 14.325], [8.216, 9.301, 13.154], [4.766, 4.136, 15.997]]}, "run_times": ["melt and quench of 2 cells with the learned potential PET-MAD, 64 runs (162 atoms): 3,351 to 7,059 s each on 4 vCPUs (AMD EPYC).", "r²SCAN relaxation, 128 runs (162 atoms): 124 to 1,234 s each on 16 vCPUs (AMD EPYC, Intel Xeon).", "HSE06 single point, 4 runs (162 atoms): 381 to 1,154 s each on 16 vCPUs (AMD EPYC, Intel Xeon)."]}